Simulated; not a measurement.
{"step": "Al(N(CH3)2)I2* → Al(N(CH3)2)I* + I*", "face": "θ-CuAl₂(101)", "about": "Part of a network of reactions for the thermal atomic layer deposition of CuAl2 on itself. The slab was cut from the crystal at rev-vdW-DF2's lattice (a = 6.044, c = 4.870 Å), and is 6.3 Å thick, with its lowest 42% of atoms held and Al and Cu outermost. In rev-vdW-DF2 its surface energy is 20% above that of the lowest face that was tried, (001), at chemical potentials midway between those of the film's equilibria with its two neighbouring solids. In rev-vdW-DF2's tests of this slab with Cl, CO and an adatom, a finer k-mesh than the energies' moved an energy of adsorption by up to 0.03 eV (2.5%), a wider cell (where the site was the same) by 0.01 eV (1.1%), and more held layers by 0.11 eV (10.4%), where the percentages are of those energies' mean size. By rev-vdW-DF2's static energies this ending would take up more Al even at the film's Al-poor limit, so a lone fragment here binds to a face that would probably be partly covered. The film is taken to be this form of the crystal, though it may grow in another, or be amorphous.", "method": "Plane-wave PAW DFT in our DFT code. rev-vdW-DF2 made the structures and vibrations, from starts that learned potentials proposed, and r²SCAN+rVV10, optB88-vdW and RPBE are single points on those structures. optB88-vdW is close kin to rev-vdW-DF2, so their agreement shows little, and RPBE has no dispersion, so it binds large fragments too weakly. A star marks what is adsorbed. Each fragment is alone in its cell on a clean face, where a film that grows is crowded and rough. Energies are electronic, with no zero-point energy unless they say so. The slab is Al48Cu24, with its lowest 30 atoms held, in a cell of 1.41 nm² by 22.5 Å, with a dipole correction. Its k-mesh is 2×2 shifted for structures and 3×3 shifted for energies, which are extrapolated from a Gaussian smearing of 0.2 eV. Each energy had a search for lower electronic states. rev-vdW-DF2's also tested for a magnet, and the other methods have spin only where it found one. Wavenumbers are with the slab held still, so by the reduced mass the stretch of a bond to one of its atoms is too low, by up to about half where that atom is much the lighter. Reactants and products are each at their lowest found, and apart, from runs that aren't among those timed here. Free molecules and solids were relaxed in rev-vdW-DF2 too, in cells and meshes of their own, and each method has one cutoff for them and the slab. Atoms count as bonded within 1.22 times the sum of their covalent radii plus 0.1 Å, and hollows of different stacking aren't told apart.", "search": "The learned potential PET-MAD began 18 scans and 40 guesses with the bonds half made, and refined the lowest, which it also tried at 24 other places. Another learned potential climbed from 32 copies of the lowest tops. DFT tried 3 of the lowest paths, and a lower one may exist. Moves between sites and conformers are taken to be faster than the step. One calculator jumped between all these structures, which is the likely cause of any warning on its trajectory's energy.", "known_errors": ["Against 15 barriers of small molecules on Ru, Rh, Ir and NiAl, derived from measurements (three are those of functionals that match molecular beams, one of them RPBE), the mean absolute error was 0.41 eV (46% of the mean size) in rev-vdW-DF2, 0.50 (55%) in r²SCAN+rVV10, 0.35 (39%) in optB88-vdW and 0.16 (18%) in RPBE. On average rev-vdW-DF2 put the 7 from the gas 0.56 eV (77%) too low, the 5 splittings on the surface 0.29 eV (31%) too low and the 3 recombinations 0.28 eV (22%) too high. In rev-vdW-DF2, 29 differences between them of over 0.2 eV (0.87 on average) were 58% off, and 86% had the right sign. So rev-vdW-DF2 missed our pass mark (0.2 eV and 25%, with differences under 50% off and 85% right in sign). RPBE met it. Trends between faces are barely tested. No measured case had a halogen, a precursor or a large ligand, or was on Mo or a silicide.", "In all 26 whole reactions that were checked against tabulated enthalpies (of metal halides, carbonyls and RuO₄), all four methods put the way from the gaseous precursor to the film too far uphill, by a mean 1.6 to 1.9 eV a molecule (47% to 57% of the mean size). Their spread doesn't show this error, and how it's shared among the steps is unknown.", "A random 162 steps were searched again on PET-MAD alone, about three times as hard and from another seed. In rev-vdW-DF2 its top was over 0.1 eV lower (about 14% of a typical barrier) in 24, and that much higher in 11. Only 10 of the lower ones were converged saddles that lead to the products, and those were at most 0.5 eV lower.", "As a test of the program alone, VASP made r²SCAN+rVV10 single points on the same structures for 1099 steps of smaller fragments without spin. Its barriers differed from our DFT code's by a mean 0.004 eV (0.6% of their mean size), and by at most 0.03."], "outcome": "The top is a saddle that was converged on DFT's forces, with a negative curvature along its mode. DFT relaxations from its two sides gave the structures before and after it. Those could stop at 0.05 eV/Å, so either may be a shelf and no true minimum.", "top_above_the_reactants_eV": {"rev-vdW-DF2": 0.13, "r²SCAN+rVV10": 0.01, "optB88-vdW": 0.18, "RPBE": 0.09, "range": "0.17 eV, 166% of their mean size (0.17 eV without RPBE)"}, "top_above_the_free_molecule_eV": {"rev-vdW-DF2": -2.17, "r²SCAN+rVV10": -2.57, "optB88-vdW": -2.2, "RPBE": -0.86, "range": "1.71 eV, 88% of their mean size (0.40 eV without RPBE)", "signs": "agree"}, "reaction_energy_eV": {"rev-vdW-DF2": -0.01, "r²SCAN+rVV10": -0.09, "optB88-vdW": 0.07, "RPBE": -0.15, "range": "0.22 eV, of values near zero (0.16 eV without RPBE)", "signs": "differ"}, "rates": {"about": "By transition-state theory, at kT/h over the highest in free energy of the top and the two sides, with no tunnelling, diffusion or count of equivalent paths. Where two fragments meet, a constant is per site, and is to be multiplied by both coverages. The adsorbate's atoms vibrate harmonically on a rigid slab, with imaginary modes and those under 50 cm⁻¹ raised to that, which understates the entropy of what is loosely bound.", "°C": [200, 300, 400], "forward": {"rev-vdW-DF2_zero_point_change_to_the_top_eV": -0.02, "rev-vdW-DF2_prefactor_over_the_top_at_300_°C_per_s": "4.2e+12", "log10_rate_constant_per_s": {"rev-vdW-DF2": [11.4, 11.6, 11.8], "r²SCAN+rVV10": [12.7, 12.7, 12.7], "optB88-vdW": [10.8, 11.2, 11.4], "RPBE": [11.9, 12.0, 12.1], "range": [1.9, 1.5, 1.3], "range_without_RPBE": [1.9, 1.5, 1.3]}}, "backward": {"rev-vdW-DF2_zero_point_change_to_the_top_eV": -0.01, "rev-vdW-DF2_prefactor_over_the_top_at_300_°C_per_s": "4.2e+12", "log10_rate_constant_per_s": {"rev-vdW-DF2": [11.2, 11.4, 11.6], "r²SCAN+rVV10": [11.7, 11.9, 12.0], "optB88-vdW": [11.5, 11.7, 11.8], "RPBE": [10.2, 10.7, 11.0], "range": [1.5, 1.2, 1.0], "range_without_RPBE": [0.5, 0.5, 0.4]}}, "from_the_gas": {"about": "Of an ideal gas that is trapped at every collision, and then either leaves or takes this step, on 15 sites a nm².", "collisions_per_site_and_s_at_10_Pa": [4500.0, 4100.0, 3800.0], "log10_chance_per_collision": {"rev-vdW-DF2": [0.0, 0.0, 0.0], "r²SCAN+rVV10": [0.0, 0.0, 0.0], "optB88-vdW": [0.0, 0.0, 0.0], "RPBE": [0.0, 0.0, -0.2], "range": [0.0, 0.0, 0.2], "range_without_RPBE": [0.0, 0.0, 0.0]}}}, "in_rev-vdW-DF2": {"apart": {"Al(N(CH3)2)I2*": "Al to 1 Al and 1 Cu; N to 1 Al", "Al(N(CH3)2)I*": "Al to 1 Al and 1 Cu; N to 1 Al", "I*": "I to 1 Al and 1 Cu"}, "along_the_path": {"before": {"eV_against_the_top_on_the_structures_mesh": -0.13, "parting_Al1–I12_Å": 2.61, "bonded": "Al to 1 Al and 1 Cu; N to 1 Al"}, "top": {"eV_against_the_top_on_the_structures_mesh": 0.0, "parting_Al1–I12_Å": 3.47, "bonded": "Al to 1 Al and 1 Cu; N to 1 Al; I to 1 Al and 1 Cu"}, "after": {"eV_against_the_top_on_the_structures_mesh": -0.11, "parting_Al1–I12_Å": 5.33, "bonded": "Al to 2 Al and 1 Cu; N to 1 Al; I to 1 Al and 1 Cu"}}, "at_the_top": {"bonds_to_the_slab_Å": {"Al1–Cu(s)": [2.3], "Al1–Al(s)": [2.85], "N6–Al(s)": [2.0], "I12–Al(s)": [2.72], "I12–Cu(s)": [2.86]}, "own_bonds_Å": {"Al1–N6": 1.98, "C2–N6": 1.49, "N6–C7": 1.49, "Al1–I11": 2.52}, "bader_charge_e": -0.38, "bader_charges_e": {"Al1": 1.8, "C2": 0.28, "N6": -1.51, "C7": 0.27, "I11": -0.71, "I12": -0.6}, "work_function_eV": {"clean": 4.6, "with_it": 4.41}, "d_band_centre_of_the_bonded_atoms_when_clean_eV": -3.3, "largest_move_of_a_slab_atom_Å": 0.26, "wavenumbers_cm-1": "34i 20 28 44 51 77 83 104 133 167 187 228 248 262 317 392 463 489 867 1008 1071 1084 1138 1205 1383 1408 1420 1434 1436 1451 2904 2907 2971 2974 2987 2995", "structure_Å": "Al1 0.00 0.00 1.84; C2 1.09 -2.65 2.56; H3 0.87 -2.51 3.63; H4 0.20 -3.08 2.07; H5 1.92 -3.36 2.46; N6 1.44 -1.35 1.93; C7 2.66 -0.81 2.58; H8 2.49 -0.65 3.66; H9 2.95 0.16 2.13; H10 3.51 -1.51 2.45; I11 -0.42 0.92 4.15; I12 -2.92 -1.85 2.12; Cu(s) 0.03 0.53 -0.40; Al(s) 1.63 -1.37 -0.06; Cu(s) -2.91 -3.41 -0.28; Al(s) -4.28 -1.07 -0.11"}}, "notes": ["No barrier was sought between the gas and its adsorbed state."], "run_times": ["a search for a fragment's poses with the learned potential PET-MAD (84 atoms): 675 s on 16 vCPUs (Intel Xeon).", "a search for a step's saddles with the learned potential PET-MAD (84 atoms): 761 s on 16 vCPUs (Intel Xeon).", "rev-vdW-DF2 search for a saddle and its ends in our DFT code, with the learned potential PET-MAD choosing the steps (84 atoms): 542 s on 16 vCPUs (AMD EPYC).", "rev-vdW-DF2 relaxation of a slab in our DFT code (72 atoms): 53 s on 16 vCPUs (Intel Xeon).", "rev-vdW-DF2 single point on a slab in our DFT code, with a search for lower electronic states, 3 runs (72 to 84 atoms): 18 to 300 s each on 16 vCPUs (AMD EPYC, Intel Xeon).", "r²SCAN+rVV10 single point on a slab in our DFT code, with a search for lower electronic states, 2 runs (72 to 84 atoms): 148 to 152 s each on 16 vCPUs (AMD EPYC, Intel Xeon).", "optB88-vdW single point on a slab in our DFT code, with a search for lower electronic states, 2 runs (72 to 84 atoms): 28 to 91 s each on 16 vCPUs (AMD EPYC).", "RPBE single point on a slab in our DFT code, with a search for lower electronic states, 2 runs (72 to 84 atoms): 21 to 195 s each on 16 vCPUs (AMD EPYC, Intel Xeon).", "searches for saddles and their ends with a learned potential, and not DFT (84 atoms): 21 s on one shared H100.", "rev-vdW-DF2 force constants of an adsorbate by finite differences in our DFT code, 2 runs (84 atoms): 392 to 482 s each on 16 vCPUs (AMD EPYC)."]}